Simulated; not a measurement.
{"formula": "AgCuO2", "space_group": "C2/m", "property": "point defect", "of": {"defect": "F on O's site"}, "method": {"name": "HSE06 supercell at one k-point, with the atoms held where r²SCAN left them after a search in PBEsol, and corrected for its size", "program": "VASP 6.6.1, with our DFT code for the band gap and the permittivities, and pydefect 0.10.1 for the correction", "known_error": "Twenty donors' levels were 0.13 eV from measured ones on average, but the eight deeper than 0.1 eV were 0.3 off and the worst 1.2; those tests had no host whose gap r²SCAN closes."}, "notes": ["Charges from +3 to −1 were calculated, in a supercell of 80 atoms whose images lie 10.2 Å apart. There, at one mean-value k-point, away from Γ, VASP relaxed 15 defect structures with PBEsol, and then, with r²SCAN, the best at each charge that the defect held. A relaxation stops, often at its first step in the second functional, once it is predicted to gain under 4 meV more in the first or 8 meV in the second, and that gain is counted. One that runs out of steps may have up to 50 meV left. The size correction (after Kumagai and Oba) uses a static permittivity of 6 to 22 by axis, from our DFT code's perturbation theory with r²SCAN. That functional gives this crystal next to no gap, so the permittivity is a rough one, from a coarse k-mesh that avoids the points of high symmetry, and with the response to a field in HSE06.", "The remaining notes are on the crystal's structure and ground state.", "A real form can lie above another if it is made at high pressure or temperature. DFT can also misrank two forms, as r²SCAN puts rutile above anatase, and hcp Co above bcc.", "r²SCAN binds monovalent Cu in oxides too weakly against divalent Cu and the metal, by about 0.1 eV for each Cu atom in our test against measurement. So it makes Cu₂O unstable against CuO and Cu, though the real one is stable."], "caution": "Some of these results are doubtful; see the notes after them.", "structure": {"cell": {"a": 6.18, "b": 2.781, "c": 5.909, "beta": 108.84}, "sites": [["Ag", "2a", 0, 0, 0], ["Cu", "2d", 0, 0.5, 0.5], ["O", "4i", 0.1324, 0, 0.7047]], "relaxed_in": "r²SCAN", "starting_structure": "a measured one from the Crystallography Open Database"}, "values": {"host_band_gap_eV": 0.89, "stable_charges": [0], "further_charges_may_be_stable": true, "transition_levels": []}, "ground_state": {"method": "r²SCAN", "program": "our DFT code", "energy_above_hull_meV_per_atom": 28, "magnetic_order": "none"}, "notes_on_the_results": {"notes": ["VASP then ran HSE06 on three of the defect's structures and on the perfect cell, with the atoms held. Those are the states that were stable in r²SCAN or might become so, and the hybrid hasn't tested any other charge. The valence-band top is the perfect cell's highest level, moved by r²SCAN's step from its k-point to the true top, and the gap of 0.9 eV is HSE06's by our DFT code.", "The defect is neutral at every Fermi level, with no level found in the gap. No positive state was found to be stable in the gap (though the crossing (+1/0) lies only 0.18 eV inside the valence band). No negative state was found to be stable in the gap.", "Counting from the valence-band top, the study from r²SCAN's energies, in the same gap, has (+1/0) at 0.49 eV.", "At a charge of 0, with one unpaired electron and 65% of the atoms' spin on two Cu, it has 2 Cu at 1.97 Å and 1 Ag at 2.28 Å, where O had 2 Cu at 1.85 Å and 1 Ag at 2.15 Å.", "At a charge of −1 the extra electrons spread widely from each of the search's usual starting structures that settled in PBEsol, whose conduction band lies too low. So four distorted starting structures were relaxed again at a k-point where that band lies 0.12 eV higher. None gave a settled structure with those electrons localised in the gap. A DX centre isn't ruled out.", "In our runs such a defect very seldom keeps an odd electron at every Fermi level, so another stable charge and its level may well have been missed. Only the nearest neighbours are listed, so longer bonds may be left out.", "In r²SCAN the crystal's bands meet or nearly do, so its step to the valence-band top is rough.", "The remaining notes are on the crystal's structure and ground state.", "The crystal lies 28 meV per atom above another structure of this formula, in space group P6_3/mmc.", "The ground state's bands, in r²SCAN, touch or overlap only slightly, and that functional can close a real gap."]}, "run_times": {"this_property": ["Our DFT code, r²SCAN single point (4 atoms, 192 k-points): 5 s on 4 vCPUs (AMD EPYC).", "Our DFT code, r²SCAN single point (4 atoms, 4,608 k-points): 12 s on 16 vCPUs (AMD EPYC).", "Our DFT code, HSE06 single point with band energies (4 atoms, 300 k-points, bands at 6 k-points): 68 s on 16 vCPUs (AMD EPYC).", "Our DFT code, HSE06 single point (4 atoms, 300 k-points): 33 s on 16 vCPUs (AMD EPYC).", "Our DFT code, r²SCAN single point with band energies (4 atoms, 432 k-points, bands at 4 k-points): 7 s on 4 vCPUs (AMD EPYC).", "Our DFT code, r²SCAN DFPT permittivity and Born charges with their ground state, stopped by an error (4 atoms, 192 k-points): 45 s on 16 vCPUs (AMD EPYC).", "Our DFT code, HSE06 DFPT permittivity and Born charges with their ground state (4 atoms, 192 k-points): 8.1 min on 16 vCPUs (AMD EPYC).", "Our DFT code, r²SCAN DFPT Γ-point phonons with their ground state (4 atoms, 192 k-points): 5.2 min on 4 vCPUs (AMD EPYC).", "pydefect, finite-size charge corrections, 17 runs: 2 to 4 s each on 4 vCPUs, summing to 44 s.", "Its runs, timed or not, include those on the perfect crystal, and the semilocal search for the defect's structures."]}}